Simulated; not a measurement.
{"formula": "Ca2Nb2O7", "space_group": "P2_1", "property": "spontaneous polarisation and its reversal", "method": {"name": "r²SCAN, by the Berry phase along a path from a relaxed non-polar structure, at 0 K", "program": "The DFT code, with our own scripts for that structure, the path, the branch and the barrier", "known_error": "In our tests on 22 ferroelectric phases, the polarisation at 0 K was typically 28% from the one measured at finite temperature and usually too high, by half or more in all five with barriers under 5 meV per atom. At worst it was 6.6 times the measured one in SrBi₂Ta₂O₉ and 3.5 times in Sn₂P₂S₆, or 1.9 and 2.3 times other published values, which we took up only after seeing those misses. No measurement tests the barrier or the field."}, "notes": ["The polarisation is the change from the reference, a non-polar structure halfway to the reversed crystal, on the one branch that the Berry phase follows over 8 points of a path from there to the crystal, which are interpolated and not relaxed. It is the charge that this route carries, and one that moves other atoms, or turns whole molecules, can give another size or the opposite sign.", "The reference was relaxed with its symmetry held, and is given with its own axes, origin and order of sites.", "The reference is the top of the path. Another route could be easier.", "The ideal field comes from the path's steepest slope of the energy against the polarisation, with the whole crystal turning over at once. Real crystals switch at far lower fields, by moving the walls between domains, if they don't break down first.", "The remaining notes are on the crystal's structure and ground state.", "In a wide-gap oxide of Ti, V, Nb, Ta, Mo or W, the gap in r²SCAN is typically 0 to 15% below the measured edge of absorption, by our tests."], "values": {"spontaneous_polarisation_μC_per_cm2": 20.7, "switching_barrier_upper_bound_meV_per_atom": 12.7, "polar_well_depth_upper_bound_meV_per_atom": 12.7, "ideal_switching_field_upper_bound_MV_per_cm": 19.2, "its_components_along_the_axes_μC_per_cm2": {"b": 20.7}, "quanta_between_branches_μC_per_cm2": {"b": 15.7}, "shifts_along_the_polarisation_Å": {"Ca1": 0.25, "Ca2": -0.01, "Ca3": -0.03, "Ca4": 0.28, "Nb1": 0.01, "Nb2": 0.11, "Nb3": 0.15, "Nb4": 0.01, "O1": -0.54, "O2": 0.16, "O3": 0.32, "O4": -0.56, "O5": 0.34, "O6": 0.04, "O7": -0.1, "O8": -0.07, "O9": 0.01, "O10": 0.31, "O11": 0.3, "O12": -0.12, "O13": 0.06, "O14": -0.14}, "reference_band_gap_eV": 3.34, "reference_energy_above_the_crystal_meV_per_atom": 12.7, "reference_structure": {"space_group": "P2_1/c", "cell": {"a": 13.469, "b": 5.536, "c": 7.682, "beta": 98.03}, "sites": [["Ca", "4e", 0.0795, 0.2111, 0.3858], ["Ca", "4e", 0.3947, 0.7436, 0.4625], ["Nb", "4e", 0.177, 0.7482, 0.1635], ["Nb", "4e", 0.3876, 0.2493, 0.2242], ["O", "4e", 0.0752, 0.5181, 0.1694], ["O", "4e", 0.0959, 0.0112, 0.1149], ["O", "4e", 0.1985, 0.6606, 0.9246], ["O", "4e", 0.2859, 0.0321, 0.7513], ["O", "4e", 0.3136, 0.548, 0.6715], ["O", "4e", 0.407, 0.1635, 0.4817], ["O", "4e", 0.4902, 0.5085, 0.2948]]}}, "structure": {"cell": {"a": 7.677, "b": 5.484, "c": 13.432, "beta": 98.31}, "sites": [["Ca", "2a", 0.1398, 0, 0.0661], ["Ca", "2a", 0.2299, 0.4196, 0.4143], ["Ca", "2a", 0.2829, 0.9035, 0.6233], ["Ca", "2a", 0.3582, 0.4278, 0.8982], ["Nb", "2a", 0.0323, 0.4177, 0.616], ["Nb", "2a", 0.0784, 0.9368, 0.823], ["Nb", "2a", 0.4119, 0.4411, 0.1742], ["Nb", "2a", 0.474, 0.9172, 0.382], ["O", "2a", 0.0163, 0.0981, 0.6807], ["O", "2a", 0.05, 0.6867, 0.52], ["O", "2a", 0.0731, 0.206, 0.9047], ["O", "2a", 0.1171, 0.6111, 0.7244], ["O", "2a", 0.1358, 0.716, 0.9269], ["O", "2a", 0.1729, 0.3327, 0.1942], ["O", "2a", 0.2225, 0.9837, 0.3899], ["O", "2a", 0.2716, 0.3152, 0.5873], ["O", "2a", 0.3269, 0.0068, 0.8022], ["O", "2a", 0.3664, 0.7328, 0.1148], ["O", "2a", 0.4128, 0.2373, 0.0618], ["O", "2a", 0.4276, 0.5948, 0.3215], ["O", "2a", 0.4608, 0.685, 0.5213], ["O", "2a", 0.4963, 0.6081, 0.7274]], "relaxed_in": "r²SCAN", "starting_structure": "a calculated one from the Materials Project"}, "ground_state": {"method": "r²SCAN", "program": "dft", "energy_above_hull_meV_per_atom": 0, "magnetic_order": "none"}, "notes_on_the_results": {"notes": ["The shifts of the crystal's sites run from the reference to the crystal, and are measured from the mean of the O atoms. The largest shift in any direction is 0.79 Å, of O.", "The path has a gap at every point that was calculated.", "Another reference, in space group Cmcm, lies 47.8 meV per atom above the crystal. Its unrelaxed path's barrier is 47.8 meV per atom. It gives the same polarisation.", "Of four possible references that were found, DFT was given only the two that a learned potential, PET-OMat, chose after relaxing each itself. No value here is the potential's."]}, "run_times": {"this_property": ["The learned potential PET-OMat, screening of polarisation-switching paths (44 atoms, 4 paths): 43 s on 4 vCPUs (AMD EPYC).", "r²SCAN relaxation, 4 runs (44 atoms): from 40 s (80 k-points, 2 steps) to 2.1 min (18 k-points, 14 steps) on 16 vCPUs (AMD EPYC), summing to 5.0 min.", "r²SCAN single point, 2 runs: 6 s (22 atoms, 160 k-points) and 14 s (44 atoms, 80 k-points) on 16 vCPUs (AMD EPYC).", "r²SCAN single point with band energies, 3 runs: from 7 s (22 atoms, 40 k-points, bands at 63 k-points) to 46 s (44 atoms, 18 k-points, bands at 71 k-points) on 16 vCPUs (AMD EPYC), summing to 63 s.", "r²SCAN single point with band energies (22 atoms, 40 k-points, bands at 22 k-points): 32 s on 4 vCPUs (Intel Xeon).", "r²SCAN single point with Berry-phase polarisation, 15 runs (44 atoms, 40 k-points): 65 s to 4.5 min each on 16 vCPUs, summing to 27 min.", "Together these used 8.9 vCPU-hours."]}}